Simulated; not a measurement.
{"material": "amorphous Ta₀.₇Si₀.₃O₂.₃₅ on InGaAs₂", "family": "amorphous insulators on silicon, germanium and other cubic channels", "design": {"channel": "InGaAs2", "host": "Ta", "guest": "Si", "share": 0.3, "nitrogen": 0}, "what": "one periodic stack of amorphous Ta₀.₇Si₀.₃O₂.₃₅ and InGaAs₂(001), with two interfaces", "formula": "Ga24In24Ta30As40O113Si13", "method": "A stack is periodic, with two abrupt interfaces on InGaAs₂(001), and has no native oxide, interlayer, hydrogen or fixed charge. Both of the channel's faces end in Ga and In. The insulator has just enough extra anions to take the electrons of the faces' cut bonds. The channel is an unstrained, ordered cell of eight atoms, and not a random alloy. The insulator was melted and quenched between the faces by the learned potential PET-MAD, with every mass set to 25 u, under restraints that keep the channel whole, its back bonds free of anions, the anions apart and the film unpolarised. Then r²SCAN relaxed it for up to about eight steps at one k-point, with the channel's inner planes held, and lined up the two sides by the potentials at their atoms. The insulator's edges are medians over 6 cells of the glass alone, which PET-MAD quenched and r²SCAN relaxed. They are from PBE0 with 1/ε∞ of exact exchange, in one snapshot of PET-MAD's zero-point and 300 K vibrations. The channel's edges are HSE06's at r²SCAN's lattice, with the valence edge raised as spin–orbit coupling raises r²SCAN's. The code is our DFT code, but for the channel's lattice and spin–orbit shift and the glass's ε∞, which are VASP's.", "check_against_measurements": {"summary": "This method failed its check, against internal photoemission from one group on 12 channels and photoemission from seven groups on silicon. Between channels, a change in the insulator's conduction edge over the channel's valence edge was 0.68 eV off (root mean square), where 0.5 was allowed and predicting no change gives 0.70. A change of insulator was 0.69 eV off for electrons, against 0.64, and 0.87 for holes, against 0.92. Without silica, both were about twice as far off as predicting no change. Against internal photoemission, the conduction edges of insulators other than silica lay 0.5 eV too low on silicon, on average, and 0.5 eV too high on germanium. Barriers for holes were 0.7 eV too high on average, and Al₂O₃'s and HfO₂'s on silicon 0.9 to 2.3 eV too high. Nine of the alloy channels weren't compared, SiGe among them. The channel's gap, which the barrier for electrons subtracts, is unchecked, as are the density, the permittivity and the bonds.", "properties": {}}, "caveats": ["The potential feels no long-range field, and it sets where the ions near the interface end up, and so the interface's dipole. Melting eight pairs again in r²SCAN moved their mean barriers by up to 0.7 eV, and the standard errors leave that out.", "A stack has a gap if r²SCAN gives it over 0.3 eV at its one k-point. The others are averaged in, and the mean is unsound if they are the majority.", "By our own rule, a cell is partly crystallised if its cations' strongest Bragg peak is over half a perfect crystal's. Glassy ones have 0.15 to 0.4 of it, and some lie between.", "The hybrid's gaps of these glasses can miss those of real films by about 2 eV either way. Silica's is 9.9 eV against a measured 8.9 (Afanas'ev and Stesmans, 2000)."], "this_stack": {"electron_barrier_ev": 2.407, "hole_barrier_ev": 3.259, "r2scan_gap_at_one_k_point_ev": 1.2}, "mean_of_all_stacks": {"electron_barrier_ev": 2.303, "hole_barrier_ev": 3.362, "percent_with_a_gap": 100.0}, "partly_crystallised": false, "strongest_bragg_peak_of_the_cations": 0.2, "mean_atom_of_the_channel_faces": {"bonds_to_insulator_anions": 2.125, "bonds_to_insulator_cations": 0.125, "bonds_along_the_face": 0.0, "share_with_under_four_bonds": 0.0}, "largest_force_left_ev_angstrom": 0.116, "quench_ps": 13.8, "structure_from_learned_potential": {"lattice_angstrom": [[11.782, 0.0, 0.0], [0.0, 11.782, 0.0], [0.0, 0.0, 34.099]], "sites_fractional": [["Ga", 0.985, 0.9849, 0.4285], ["In", 0.2232, 0.2093, 0.4419], ["Ga", 0.0349, 0.4954, 0.4323], ["In", 0.2132, 0.7168, 0.4321], ["Ga", 0.4924, 0.9872, 0.4126], ["In", 0.7184, 0.2251, 0.4281], ["Ga", 0.4837, 0.5104, 0.4357], ["In", 0.79, 0.7705, 0.4384], ["As", 0.1229, 0.3536, 0.3892], ["As", 0.374, 0.1339, 0.3853], ["As", 0.1098, 0.8673, 0.387], ["As", 0.3792, 0.6303, 0.3895], ["As", 0.601, 0.3789, 0.3921], ["As", 0.8803, 0.1271, 0.3881], ["As", 0.6287, 0.8544, 0.3871], ["As", 0.8938, 0.6183, 0.3937], ["Ga", 0.9977, 0.2498, 0.345], ["In", 0.2454, 0.9958, 0.3453], ["Ga", 0.9951, 0.7454, 0.3454], ["In", 0.2504, 0.4948, 0.3472], ["Ga", 0.4974, 0.2532, 0.3448], ["In", 0.7484, 0.9966, 0.3453], ["Ga", 0.499, 0.746, 0.3452], ["In", 0.7498, 0.5002, 0.349], ["As", 0.1151, 0.125, 0.3023], ["As", 0.385, 0.375, 0.3023], ["As", 0.1151, 0.625, 0.3023], ["As", 0.385, 0.875, 0.3023], ["As", 0.6151, 0.125, 0.3023], ["As", 0.885, 0.375, 0.3023], ["As", 0.6151, 0.625, 0.3023], ["As", 0.885, 0.875, 0.3023], ["Ga", 0.0, 0.0, 0.2591], ["In", 0.25, 0.25, 0.2591], ["Ga", 0.0, 0.5, 0.2591], ["In", 0.25, 0.75, 0.2591], ["Ga", 0.5, 0.0, 0.2591], ["In", 0.75, 0.25, 0.2591], ["Ga", 0.5, 0.5, 0.2591], ["In", 0.75, 0.75, 0.2591], ["As", 0.1151, 0.375, 0.2159], ["As", 0.385, 0.125, 0.2159], ["As", 0.1151, 0.875, 0.2159], ["As", 0.385, 0.625, 0.2159], ["As", 0.6151, 0.375, 0.2159], ["As", 0.885, 0.125, 0.2159], ["As", 0.6151, 0.875, 0.2159], ["As", 0.885, 0.625, 0.2159], ["Ga", 0.0, 0.25, 0.1728], ["In", 0.25, 0.0, 0.1728], ["Ga", 0.0, 0.75, 0.1728], ["In", 0.25, 0.5, 0.1728], ["Ga", 0.5, 0.25, 0.1728], ["In", 0.75, 0.0, 0.1728], ["Ga", 0.5, 0.75, 0.1728], ["In", 0.75, 0.5, 0.1728], ["As", 0.1151, 0.125, 0.1296], ["As", 0.385, 0.375, 0.1296], ["As", 0.1151, 0.625, 0.1296], ["As", 0.385, 0.875, 0.1296], ["As", 0.6151, 0.125, 0.1296], ["As", 0.885, 0.375, 0.1296], ["As", 0.6151, 0.625, 0.1296], ["As", 0.885, 0.875, 0.1296], ["Ga", 0.9982, 0.0109, 0.0848], ["In", 0.2437, 0.2534, 0.0861], ["Ga", 0.9885, 0.5099, 0.0887], ["In", 0.2372, 0.7659, 0.0872], ["Ga", 0.4982, 0.9993, 0.0894], ["In", 0.7535, 0.2502, 0.0859], ["Ga", 0.4928, 0.5065, 0.0902], ["In", 0.7503, 0.7493, 0.0872], ["As", 0.1019, 0.3854, 0.0469], ["As", 0.3806, 0.1173, 0.0467], ["As", 0.1231, 0.9031, 0.041], ["As", 0.3753, 0.6311, 0.0487], ["As", 0.6138, 0.3906, 0.0504], ["As", 0.8847, 0.1329, 0.0376], ["As", 0.6223, 0.8886, 0.0461], ["As", 0.8695, 0.6195, 0.0432], ["Ga", 0.9653, 0.3014, 0.0005], ["In", 0.283, 0.0025, 0.9895], ["Ga", 0.9871, 0.7674, 0.014], ["In", 0.2136, 0.5375, 0.0089], ["Ga", 0.5163, 0.2413, 0.0163], ["In", 0.7272, 0.0281, 0.9968], ["Ga", 0.4893, 0.7687, 0.0134], ["In", 0.718, 0.497, 0.9951], ["O", 0.889, 0.6419, 0.6086], ["O", 0.0916, 0.8182, 0.5847], ["O", 0.3712, 0.3479, 0.5449], ["O", 0.4242, 0.28, 0.8965], ["Ta", 0.5653, 0.7516, 0.8533], ["O", 0.8206, 0.4535, 0.8949], ["O", 0.7175, 0.6428, 0.6568], ["O", 0.5628, 0.1106, 0.5927], ["O", 0.1737, 0.6789, 0.882], ["O", 0.9861, 0.4948, 0.7791], ["O", 0.0616, 0.8241, 0.9329], ["O", 0.9545, 0.1034, 0.8498], ["Ta", 0.2666, 0.6627, 0.8377], ["O", 0.1441, 0.5756, 0.4572], ["O", 0.697, 0.9448, 0.9451], ["O", 0.1358, 0.4546, 0.5424], ["O", 0.51, 0.7155, 0.5323], ["O", 0.4427, 0.2849, 0.6196], ["Ta", 0.7059, 0.0916, 0.6182], ["O", 0.6098, 0.3322, 0.5684], ["O", 0.3412, 0.4491, 0.7076], ["Ta", 0.7814, 0.3317, 0.9242], ["O", 0.8976, 0.3555, 0.5454], ["O", 0.4895, 0.6129, 0.7223], ["Ta", 0.6295, 0.9804, 0.8985], ["O", 0.3171, 0.8319, 0.5451], ["Ta", 0.2191, 0.9377, 0.5808], ["O", 0.9707, 0.6093, 0.9287], ["O", 0.2593, 0.4541, 0.6374], ["O", 0.5265, 0.0892, 0.9129], ["Si", 0.1217, 0.3931, 0.9288], ["Ta", 0.6061, 0.3631, 0.6231], ["O", 0.9176, 0.5913, 0.8519], ["O", 0.9729, 0.8343, 0.6621], ["Ta", 0.5457, 0.7423, 0.7453], ["O", 0.937, 0.9278, 0.7497], ["Ta", 0.6435, 0.6305, 0.5173], ["O", 0.3884, 0.173, 0.7519], ["O", 0.0594, 0.0354, 0.6897], ["O", 0.7772, 0.1681, 0.5635], ["O", 0.6824, 0.2411, 0.644], ["O", 0.1869, 0.8817, 0.737], ["O", 0.0618, 0.1959, 0.5305], ["O", 0.56, 0.7137, 0.8004], ["Si", 0.3868, 0.7093, 0.5524], ["O", 0.0602, 0.0789, 0.4653], ["Ta", 0.3198, 0.9352, 0.4893], ["Si", 0.9286, 0.8674, 0.9347], ["O", 0.8735, 0.5657, 0.7066], ["O", 0.8288, 0.3577, 0.9809], ["O", 0.5203, 0.6773, 0.9671], ["Ta", 0.2632, 0.2947, 0.638], ["Si", 0.8143, 0.039, 0.5481], ["O", 0.9397, 0.0176, 0.5322], ["Ta", 0.0351, 0.8812, 0.7161], ["O", 0.6363, 0.3852, 0.9499], ["O", 0.8518, 0.7884, 0.9061], ["O", 0.2767, 0.8689, 0.6275], ["O", 0.4782, 0.8485, 0.6561], ["O", 0.2828, 0.6892, 0.9461], ["O", 0.3979, 0.8142, 0.7559], ["Ta", 0.8239, 0.6257, 0.9026], ["O", 0.5193, 0.8475, 0.9038], ["O", 0.2943, 0.9976, 0.7887], ["O", 0.5751, 0.5818, 0.4703], ["Ta", 0.0281, 0.1143, 0.6453], ["Si", 0.8823, 0.0891, 0.8894], ["O", 0.0328, 0.3223, 0.9537], ["O", 0.3248, 0.5959, 0.5352], ["O", 0.2066, 0.5727, 0.7406], ["O", 0.2804, 0.0761, 0.934], ["O", 0.9717, 0.404, 0.4715], ["O", 0.4369, 0.2927, 0.974], ["Ta", 0.5198, 0.444, 0.7109], ["O", 0.7221, 0.006, 0.5149], ["O", 0.6756, 0.4792, 0.7123], ["O", 0.4961, 0.1842, 0.5221], ["O", 0.6175, 0.1646, 0.9817], ["O", 0.9331, 0.9966, 0.9198], ["O", 0.1365, 0.1992, 0.8737], ["Si", 0.0557, 0.0683, 0.513], ["O", 0.7561, 0.0528, 0.8764], ["O", 0.3792, 0.4453, 0.4685], ["Ta", 0.4208, 0.7517, 0.9351], ["O", 0.1102, 0.0366, 0.607], ["O", 0.6869, 0.6396, 0.5747], ["Ta", 0.4199, 0.1934, 0.5721], ["Ta", 0.2832, 0.1939, 0.8976], ["O", 0.0871, 0.4768, 0.6917], ["Si", 0.7554, 0.5995, 0.6126], ["Si", 0.0467, 0.1974, 0.8371], ["Si", 0.2819, 0.8721, 0.7701], ["O", 0.5915, 0.085, 0.4449], ["O", 0.3928, 0.9013, 0.4418], ["O", 0.6294, 0.8929, 0.8468], ["O", 0.655, 0.9927, 0.6574], ["Si", 0.3726, 0.7754, 0.6391], ["O", 0.4058, 0.6991, 0.8737], ["O", 0.1593, 0.9889, 0.5296], ["O", 0.1062, 0.2549, 0.6488], ["O", 0.7496, 0.6049, 0.9495], ["O", 0.2579, 0.2283, 0.5901], ["O", 0.8959, 0.8553, 0.9811], ["O", 0.3151, 0.2075, 0.6809], ["Si", 0.7414, 0.5983, 0.7013], ["O", 0.4855, 0.9541, 0.5079], ["O", 0.2353, 0.3173, 0.9277], ["O", 0.7141, 0.2393, 0.4901], ["O", 0.1913, 0.3287, 0.4868], ["O", 0.2079, 0.8328, 0.4763], ["O", 0.3259, 0.685, 0.6716], ["O", 0.3366, 0.1583, 0.843], ["O", 0.8779, 0.2047, 0.915], ["O", 0.1592, 0.5489, 0.8219], ["Si", 0.5456, 0.9445, 0.6812], ["Ta", 0.0143, 0.736, 0.6226], ["O", 0.4711, 0.4203, 0.7645], ["Ta", 0.3174, 0.4674, 0.7675], ["O", 0.4016, 0.7033, 0.6], ["O", 0.5188, 0.2804, 0.7025], ["O", 0.2952, 0.0868, 0.4781], ["Ta", 0.0416, 0.3525, 0.5171], ["O", 0.258, 0.3341, 0.7864], ["O", 0.2412, 0.7911, 0.808], ["O", 0.735, 0.4611, 0.6164], ["Ta", 0.0168, 0.4801, 0.8358], ["O", 0.8734, 0.121, 0.6386], ["O", 0.0312, 0.7186, 0.7305], ["O", 0.0799, 0.4381, 0.8865], ["O", 0.4697, 0.0547, 0.6919], ["O", 0.6682, 0.2576, 0.8957], ["O", 0.6989, 0.6907, 0.7329], ["O", 0.5863, 0.8822, 0.7206], ["O", 0.9873, 0.3193, 0.83], ["O", 0.6741, 0.6608, 0.8742], ["Ta", 0.5836, 0.0696, 0.4996], ["Ta", 0.1142, 0.6722, 0.9345], ["O", 0.3672, 0.569, 0.8082], ["O", 0.5221, 0.4666, 0.654], ["O", 0.1659, 0.5085, 0.9508], ["Si", 0.4279, 0.1775, 0.7066], ["Ta", 0.7429, 0.3284, 0.5345], ["O", 0.3446, 0.0475, 0.5742], ["Ta", 0.2311, 0.5556, 0.6803], ["O", 0.1061, 0.6791, 0.9932], ["Ta", 0.2912, 0.4451, 0.5139], ["O", 0.8772, 0.9094, 0.4534], ["O", 0.1208, 0.6486, 0.6468], ["O", 0.3993, 0.8652, 0.9763], ["O", 0.1197, 0.1564, 0.799], ["Ta", 0.0157, 0.5635, 0.7311], ["O", 0.7446, 0.7265, 0.4952], ["O", 0.7809, 0.9721, 0.588], ["Ta", 0.2804, 0.158, 0.7932], ["Ta", 0.5391, 0.2521, 0.9328], ["O", 0.7133, 0.4762, 0.5193]]}, "structure_after_r2scan": {"lattice_angstrom": [[11.782, 0.0, 0.0], [0.0, 11.782, 0.0], [0.0, 0.0, 34.099]], "sites_fractional": [["Ga", 0.988, 0.9843, 0.426], ["In", 0.2208, 0.2004, 0.4411], ["Ga", 0.0347, 0.4915, 0.4298], ["In", 0.2135, 0.7149, 0.4295], ["Ga", 0.4937, 0.9869, 0.4103], ["In", 0.7218, 0.2251, 0.4271], ["Ga", 0.4907, 0.5094, 0.4345], ["In", 0.7906, 0.7698, 0.4373], ["As", 0.1249, 0.3488, 0.3882], ["As", 0.3743, 0.1346, 0.3851], ["As", 0.1115, 0.8658, 0.3852], ["As", 0.3827, 0.6292, 0.3892], ["As", 0.6027, 0.3762, 0.3907], ["As", 0.8831, 0.1285, 0.3872], ["As", 0.63, 0.8527, 0.3866], ["As", 0.8936, 0.6175, 0.3928], ["Ga", 0.9988, 0.2505, 0.344], ["In", 0.2467, 0.9965, 0.345], ["Ga", 0.994, 0.7443, 0.3449], ["In", 0.2509, 0.4942, 0.3476], ["Ga", 0.4973, 0.252, 0.3442], ["In", 0.7491, 0.9965, 0.3454], ["Ga", 0.4991, 0.7458, 0.3449], ["In", 0.7498, 0.5, 0.3487], ["As", 0.1151, 0.125, 0.3023], ["As", 0.385, 0.375, 0.3023], ["As", 0.1151, 0.625, 0.3023], ["As", 0.385, 0.875, 0.3023], ["As", 0.6151, 0.125, 0.3023], ["As", 0.885, 0.375, 0.3023], ["As", 0.6151, 0.625, 0.3023], ["As", 0.885, 0.875, 0.3023], ["Ga", 0.0, 0.0, 0.2591], ["In", 0.25, 0.25, 0.2591], ["Ga", 0.0, 0.5, 0.2591], ["In", 0.25, 0.75, 0.2591], ["Ga", 0.5, 0.0, 0.2591], ["In", 0.75, 0.25, 0.2591], ["Ga", 0.5, 0.5, 0.2591], ["In", 0.75, 0.75, 0.2591], ["As", 0.1151, 0.375, 0.2159], ["As", 0.385, 0.125, 0.2159], ["As", 0.1151, 0.875, 0.2159], ["As", 0.385, 0.625, 0.2159], ["As", 0.6151, 0.375, 0.2159], ["As", 0.885, 0.125, 0.2159], ["As", 0.6151, 0.875, 0.2159], ["As", 0.885, 0.625, 0.2159], ["Ga", 0.0, 0.25, 0.1728], ["In", 0.25, 0.0, 0.1728], ["Ga", 0.0, 0.75, 0.1728], ["In", 0.25, 0.5, 0.1728], ["Ga", 0.5, 0.25, 0.1728], ["In", 0.75, 0.0, 0.1728], ["Ga", 0.5, 0.75, 0.1728], ["In", 0.75, 0.5, 0.1728], ["As", 0.1151, 0.125, 0.1296], ["As", 0.385, 0.375, 0.1296], ["As", 0.1151, 0.625, 0.1296], ["As", 0.385, 0.875, 0.1296], ["As", 0.6151, 0.125, 0.1296], ["As", 0.885, 0.375, 0.1296], ["As", 0.6151, 0.625, 0.1296], ["As", 0.885, 0.875, 0.1296], ["Ga", 0.0026, 0.0066, 0.0842], ["In", 0.2478, 0.2496, 0.0861], ["Ga", 0.9913, 0.5069, 0.0879], ["In", 0.2418, 0.7611, 0.0872], ["Ga", 0.4998, 0.9982, 0.0887], ["In", 0.7566, 0.248, 0.0853], ["Ga", 0.5007, 0.5, 0.0892], ["In", 0.7557, 0.7441, 0.0866], ["As", 0.1056, 0.381, 0.0467], ["As", 0.3849, 0.1163, 0.0446], ["As", 0.131, 0.8989, 0.0398], ["As", 0.3792, 0.6239, 0.0485], ["As", 0.6235, 0.3893, 0.0466], ["As", 0.8913, 0.1305, 0.0367], ["As", 0.6261, 0.8853, 0.046], ["As", 0.877, 0.6169, 0.0405], ["Ga", 0.9826, 0.2903, 0.9973], ["In", 0.291, 0.9969, 0.9873], ["Ga", 0.0036, 0.7584, 0.0108], ["In", 0.2214, 0.5283, 0.0079], ["Ga", 0.5218, 0.2394, 0.0139], ["In", 0.7355, 0.0201, 0.9971], ["Ga", 0.4956, 0.7603, 0.0148], ["In", 0.7377, 0.4894, 0.9899], ["O", 0.8968, 0.6267, 0.605], ["O", 0.0999, 0.8051, 0.5813], ["O", 0.375, 0.3357, 0.5434], ["O", 0.4519, 0.259, 0.8922], ["Ta", 0.5858, 0.7434, 0.8504], ["O", 0.8298, 0.4433, 0.8855], ["O", 0.7279, 0.6264, 0.6543], ["O", 0.5683, 0.0971, 0.59], ["O", 0.1888, 0.6387, 0.8774], ["O", 0.005, 0.4838, 0.778], ["O", 0.0842, 0.8082, 0.9243], ["O", 0.9728, 0.0904, 0.8453], ["Ta", 0.2934, 0.6453, 0.8359], ["O", 0.1432, 0.5741, 0.4534], ["O", 0.7244, 0.9365, 0.9446], ["O", 0.1404, 0.4511, 0.5397], ["O", 0.5149, 0.7064, 0.529], ["O", 0.4486, 0.2709, 0.6179], ["Ta", 0.7124, 0.0772, 0.6149], ["O", 0.61, 0.322, 0.5667], ["O", 0.3457, 0.4355, 0.7066], ["Ta", 0.8012, 0.3249, 0.918], ["O", 0.9021, 0.3494, 0.5436], ["O", 0.4969, 0.599, 0.7193], ["Ta", 0.6548, 0.9658, 0.8978], ["O", 0.323, 0.8214, 0.5426], ["Ta", 0.2236, 0.9253, 0.5782], ["O", 0.9863, 0.5975, 0.9254], ["O", 0.2683, 0.4406, 0.6358], ["O", 0.5491, 0.0709, 0.912], ["Si", 0.1435, 0.3733, 0.9276], ["Ta", 0.6094, 0.3494, 0.6219], ["O", 0.951, 0.579, 0.8488], ["O", 0.9844, 0.8195, 0.6585], ["Ta", 0.5493, 0.7324, 0.7417], ["O", 0.9269, 0.9046, 0.7446], ["Ta", 0.6523, 0.6266, 0.5153], ["O", 0.408, 0.1508, 0.7485], ["O", 0.0616, 0.0211, 0.6884], ["O", 0.7806, 0.1595, 0.5607], ["O", 0.6907, 0.2262, 0.6405], ["O", 0.1814, 0.8717, 0.7392], ["O", 0.07, 0.1926, 0.5275], ["O", 0.5648, 0.7174, 0.7967], ["Si", 0.3933, 0.7001, 0.5504], ["O", 0.0686, 0.0761, 0.4628], ["Ta", 0.3267, 0.9293, 0.4871], ["Si", 0.9522, 0.8552, 0.9289], ["O", 0.8774, 0.5489, 0.7068], ["O", 0.8608, 0.3604, 0.9724], ["O", 0.5325, 0.6669, 0.9693], ["Ta", 0.2691, 0.2807, 0.6369], ["Si", 0.8192, 0.0327, 0.5439], ["O", 0.9455, 0.0148, 0.5283], ["Ta", 0.0355, 0.8675, 0.7137], ["O", 0.6582, 0.3712, 0.9466], ["O", 0.872, 0.7792, 0.8999], ["O", 0.2867, 0.8591, 0.6248], ["O", 0.4878, 0.8316, 0.6549], ["O", 0.3015, 0.676, 0.9403], ["O", 0.3954, 0.7952, 0.7477], ["Ta", 0.8451, 0.6151, 0.896], ["O", 0.5524, 0.8241, 0.9041], ["O", 0.3151, 0.9759, 0.7866], ["O", 0.5902, 0.582, 0.4663], ["Ta", 0.0341, 0.101, 0.6438], ["Si", 0.9051, 0.0801, 0.8861], ["O", 0.078, 0.2873, 0.9558], ["O", 0.3296, 0.5874, 0.5343], ["O", 0.2123, 0.5587, 0.738], ["O", 0.3009, 0.0671, 0.9312], ["O", 0.9743, 0.3986, 0.4692], ["O", 0.4515, 0.2871, 0.969], ["Ta", 0.5237, 0.4321, 0.7095], ["O", 0.7302, 0.0011, 0.5096], ["O", 0.6804, 0.4647, 0.7095], ["O", 0.4991, 0.1743, 0.5198], ["O", 0.6253, 0.1545, 0.9811], ["O", 0.9582, 0.9867, 0.9156], ["O", 0.1606, 0.1797, 0.8689], ["Si", 0.0633, 0.0646, 0.5108], ["O", 0.7777, 0.0424, 0.8751], ["O", 0.3888, 0.4447, 0.4683], ["Ta", 0.4403, 0.7437, 0.9357], ["O", 0.1177, 0.0242, 0.6057], ["O", 0.693, 0.632, 0.5728], ["Ta", 0.4252, 0.1808, 0.5699], ["Ta", 0.3076, 0.1807, 0.8934], ["O", 0.0923, 0.4657, 0.6884], ["Si", 0.7631, 0.5854, 0.6098], ["Si", 0.0703, 0.1789, 0.8327], ["Si", 0.2871, 0.8535, 0.7679], ["O", 0.5944, 0.0856, 0.4419], ["O", 0.3944, 0.8979, 0.4384], ["O", 0.6467, 0.8854, 0.8449], ["O", 0.6664, 0.9726, 0.6533], ["Si", 0.3803, 0.7638, 0.637], ["O", 0.4247, 0.6917, 0.8699], ["O", 0.1639, 0.9821, 0.5275], ["O", 0.1122, 0.2415, 0.6474], ["O", 0.7643, 0.5913, 0.9415], ["O", 0.2636, 0.2153, 0.5888], ["O", 0.9219, 0.8412, 0.9749], ["O", 0.3221, 0.1928, 0.6794], ["Si", 0.7469, 0.5836, 0.6993], ["O", 0.4947, 0.9447, 0.5035], ["O", 0.2636, 0.3152, 0.9177], ["O", 0.7164, 0.2369, 0.4889], ["O", 0.1964, 0.3269, 0.4841], ["O", 0.2133, 0.8293, 0.4741], ["O", 0.3308, 0.6729, 0.6687], ["O", 0.3611, 0.1412, 0.839], ["O", 0.9042, 0.2009, 0.9092], ["O", 0.1966, 0.5112, 0.8174], ["Si", 0.556, 0.9312, 0.678], ["Ta", 0.0229, 0.7205, 0.619], ["O", 0.4754, 0.4035, 0.7621], ["Ta", 0.3199, 0.4522, 0.7668], ["O", 0.4113, 0.6937, 0.5977], ["O", 0.5271, 0.2687, 0.6981], ["O", 0.3018, 0.0809, 0.4768], ["Ta", 0.0453, 0.3496, 0.5149], ["O", 0.2712, 0.3105, 0.782], ["O", 0.2542, 0.7703, 0.8061], ["O", 0.7403, 0.4469, 0.6118], ["Ta", 0.0467, 0.4621, 0.8341], ["O", 0.8812, 0.106, 0.6341], ["O", 0.0401, 0.7028, 0.725], ["O", 0.0859, 0.4141, 0.8868], ["O", 0.4819, 0.0447, 0.6847], ["O", 0.6885, 0.2407, 0.8932], ["O", 0.7023, 0.6796, 0.7291], ["O", 0.5924, 0.875, 0.7191], ["O", 0.0174, 0.3033, 0.8242], ["O", 0.7018, 0.6506, 0.8646], ["Ta", 0.5895, 0.0638, 0.4964], ["Ta", 0.1319, 0.6562, 0.9307], ["O", 0.3896, 0.5605, 0.8028], ["O", 0.5264, 0.4549, 0.6516], ["O", 0.1781, 0.4919, 0.9497], ["Si", 0.4393, 0.1635, 0.7028], ["Ta", 0.7462, 0.3233, 0.5339], ["O", 0.3496, 0.0351, 0.5702], ["Ta", 0.2375, 0.5426, 0.6782], ["O", 0.1223, 0.671, 0.989], ["Ta", 0.2976, 0.4363, 0.5129], ["O", 0.881, 0.9076, 0.4505], ["O", 0.13, 0.6327, 0.6422], ["O", 0.4104, 0.8573, 0.9745], ["O", 0.1394, 0.1312, 0.7945], ["Ta", 0.0227, 0.5487, 0.7291], ["O", 0.7549, 0.7244, 0.495], ["O", 0.7856, 0.9611, 0.5827], ["Ta", 0.3005, 0.1369, 0.7899], ["Ta", 0.5609, 0.2368, 0.9313], ["O", 0.7158, 0.4699, 0.5176]]}, "definitions": "The barrier for holes is the channel's valence edge less the insulator's, and that for electrons is the insulator's conduction edge less the channel's. By our own rule, the glass's valence edge passes over one filled level for every 20 anions, which in oxides usually puts it 0.2 to 0.7 eV under the highest, and with nitrogen can put it further. Its conduction edge passes over up to as many empty levels that are spread over fewer than ten atoms.", "run_times": ["r²SCAN and HSE06 on the channel's crystal in our DFT code (8 atoms): 279 s on 16 vCPUs (AMD EPYC).", "melt, quench and vibrations of the glass with PET-MAD, 6 runs (104 atoms): 1,249 to 1,874 s each on 4 vCPUs (AMD EPYC, Intel Xeon).", "r²SCAN relaxation of the glass in our DFT code, 6 runs (104 atoms): 142 to 403 s each on 16 vCPUs (AMD EPYC, Intel Xeon).", "levels of the glass in our DFT code, once with HSE06 and twice with dielectric-dependent PBE0, 6 runs (104 atoms): 232 to 567 s each on 16 vCPUs (AMD EPYC, Intel Xeon).", "melt and quench of the insulator on the channel with PET-MAD, 10 runs (244 atoms): 853 to 1,326 s each on 16 vCPUs (AMD EPYC, Intel Xeon).", "r²SCAN relaxation of the stack in our DFT code, 10 runs (244 atoms): 240 to 508 s each on 16 vCPUs (AMD EPYC, Intel Xeon)."]}